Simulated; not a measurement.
{"material": "amorphous Ta₂O₅", "defect": "Be in place of Ta", "method": "These results are calculated by density functional theory, in the hybrid HSE06 unless a key names another functional. The film is modelled by 6 periodic cells, with no surface, which were chosen from 8 for a low energy and a wide gap. First the learned potential PET-MAD-S 1.6 quenched them from the melt at about 70 K/ps, with springs to keep hot anions from pairing. r²SCAN then aged each by keeping whichever of over 100 local disturbances lowered it, and r²SCAN+rVV10 relaxed it to zero stress. Plain r²SCAN then relaxed its atoms once more. Each site is a random Ta atom of a cell. The film only relaxes about the defect, and isn't melted or annealed with it, so an impurity that was there during growth may be bonded otherwise. Our plane-wave PAW DFT code relaxed each charge at fixed volume and spin, first in r²SCAN (500 eV) from distorted starts and from the neighbouring charges' structures, and then in HSE06 (450 eV) from the best of those, at Γ. Spin–orbit coupling and zero-point motion are left out. Charged cells have Kumagai and Oba's correction, and vertical levels that of Gake et al., both in our own code, with the film's dielectric constants from perturbation theory in r²SCAN, at Γ in one to three of its cells.", "known_error": "In our tests, mostly on vacancies, H and main-group guests in oxides and nitrides, a site's thermodynamic level in HSE06 moved by 0.05 eV in VASP at the same structures (root mean square), by 0.2 in a cell four times as large, and by 0.2 with 60% more starts, which moved a mean of six sites by 0.1. Most hardly moved, and a few by 1 eV or more. Those starts moved HSE06's vertical levels by 0.4 eV, and formation energies in both HSE06 and r²SCAN by 0.2, apart from two sites in Si₃N₄. Where we compared them, HSE06's gaps of such cells lay from about 1.5 eV under measured ones (SiO₂ and AlN) to about 1 over (Nb₂O₅), so whether a level near an edge is in a real film's gap isn't settled.", "check_against_measurements": "In HSE06, eleven vertical levels in amorphous oxides were 0.9 eV from measured absorption, photoemission and detrapping energies (root mean square), which misses our bar of 0.6, though an absorption also has the attraction that these leave out. The error in a change was 1.2 eV, against 2.1 for predicting none. HSE06's thermodynamic levels in two silicate glasses failed against redox potentials in melts: under 80% of pairs were in order, and changes were worse than predicting none. A melt compensates each charge and these cells don't, and the errors follow the defect's charge, by about 1 eV for each unit.", "definitions": "A level is the Fermi level at which two relaxed charges are equal in energy, whatever barrier lies between them. A vertical level keeps the atoms of its first charge, and has no attraction between electron and hole. Each method's edges are its own highest filled and lowest empty levels of the same cell with nothing added. They can be tail states, and they and the film's own traps can lie on the miscoordinated atoms that a fast quench leaves. U is the level at which a charge gains an electron less that at which it loses one. It is given only at sites where every carrier is on or beside the defect, and the spin on the Be changes in both steps with no bond between anions made or broken, so its mean needn't be the difference of the mean levels. A carrier counts as spread if under about half of it lies in a sphere of 15 atoms' volume. So small a cell can't hold a shallow, hydrogen-like state. A state with no unpaired electron is spin-restricted. Each method has its own state of each charge, which is the lowest that it found, except that one with a spread carrier has to be 0.7 eV lower to count, and one with a carrier trapped elsewhere 0.5 eV. Charges that weren't tried can be lower, as the film itself can trap further carriers. A bond is any contact within 0.45 Å of the covalent radii's sum that no third atom bridges at over 80°. Formation energies have the Fermi level at the method's own valence edge, and exchange atoms with hcp Be and bcc Ta. They leave out what the glass itself gained, where undoing the defect shows a gain. If the Be held all the change, its formal valence would be the charge plus 5. An atom's spin or share is that in its Voronoi cell.", "charges_tried": ["−1", "−2", "−3"], "site": "6 of 6", "place_angstrom": [5.55, 5.86, 4.2], "bonds_of_the_Ta_that_was_there_in_r2scan": "O at 1.93, O at 1.96, O at 1.98, O at 1.99, O at 2.01, O at 2.05 Å", "the_host_cells_atoms_by_number_of_bonds_in_r2scan": {"O": {"2": 54, "3": 21}, "Ta": {"4": 1, "5": 9, "6": 18, "7": 2}}, "structure_before_relaxing_made_from_the_r2scan_host": {"lattice_angstrom": [[11.771, -0.259, -0.158], [-0.258, 11.714, 0.072], [-0.147, 0.063, 10.835]], "positions_angstrom": {"O1": [6.88, 5.65, 2.78], "O2": [3.8, 0.93, 8.19], "O3": [10.75, 1.14, 3.87], "O4": [6.19, 8.53, 7.12], "O5": [8.62, 11.17, 3.33], "O6": [0.07, 5.25, 7.31], "O7": [11.25, 5.93, 4.68], "O8": [5.7, 2.17, 9.89], "O9": [7.59, 6.25, 7.73], "O10": [4.79, 5.9, 7.98], "O11": [0.36, 3.97, 9.86], "O12": [8.88, 4.71, 0.42], "O13": [8.34, 9.63, 6.53], "O14": [4.68, 4.22, 3.54], "O15": [10.03, 8.7, 3.91], "O16": [6.92, 3.32, 1.42], "O17": [3.72, 3.0, 0.75], "O18": [0.02, 7.33, 10.18], "O19": [7.99, 8.76, 2.0], "O20": [2.47, 4.02, 6.28], "O21": [2.38, 10.32, 9.46], "O22": [5.54, 10.63, 3.24], "O23": [1.29, 1.76, 7.26], "O24": [2.24, 11.01, 6.67], "O25": [1.93, 5.25, 3.95], "O26": [4.18, 1.75, 5.39], "O27": [5.2, 10.63, 8.81], "O28": [0.22, 9.36, 5.98], "O29": [8.71, 3.28, 3.51], "O30": [5.91, 9.42, 0.52], "O31": [2.63, 3.12, 8.89], "O32": [11.24, 0.87, 9.79], "O33": [4.19, 6.58, 5.5], "O34": [7.0, 7.18, 4.82], "O35": [10.67, 11.43, 1.7], "O36": [6.95, 1.12, 4.34], "O37": [3.32, 9.97, 1.47], "O38": [2.08, 2.46, 3.25], "O39": [4.24, 0.28, 0.14], "O40": [1.94, 1.11, 10.06], "O41": [7.75, 3.27, 7.35], "O42": [1.88, 0.48, 1.67], "O43": [-0.07, 3.37, 5.35], "O44": [5.27, 11.01, 6.23], "O45": [9.28, 1.61, 5.73], "O46": [8.77, 1.92, 9.84], "O47": [9.37, 9.86, 0.3], "O48": [9.12, 7.62, 10.1], "O49": [10.74, 8.2, 1.55], "O50": [4.25, 6.86, 3.08], "O51": [7.81, 0.35, 7.66], "O52": [9.7, 5.87, 2.59], "O53": [6.9, 6.97, 10.6], "O54": [10.74, 9.3, 8.57], "O55": [1.86, 6.74, 6.01], "O56": [1.03, 7.52, 3.08], "O57": [8.87, 1.57, 1.63], "O58": [0.51, 10.06, 0.28], "O59": [6.21, 4.84, 5.71], "O60": [0.43, 10.75, 3.52], "O61": [9.99, 5.4, 8.98], "O62": [2.64, 8.86, 4.65], "O63": [4.86, 3.24, 7.58], "O64": [4.79, 1.31, 2.74], "O65": [1.16, 0.84, 4.98], "O66": [9.68, 7.58, 6.49], "O67": [11.65, 2.16, 1.5], "O68": [6.76, 0.35, 0.83], "O69": [10.55, 11.29, 6.5], "O70": [6.91, 4.48, 9.39], "O71": [3.49, 8.67, 7.61], "O72": [2.02, 6.32, 8.67], "O73": [3.15, 11.3, 4.21], "O74": [10.78, 2.15, 7.67], "O75": [7.52, 9.66, 9.23], "Ta76": [7.51, 8.73, 10.9], "Ta77": [8.28, 4.61, 2.24], "Ta78": [7.33, 2.0, 0.21], "Ta79": [9.51, 9.79, 2.37], "Ta80": [8.82, 1.89, 7.7], "Ta81": [6.67, 10.31, 7.66], "Ta82": [0.74, 2.27, 9.05], "Ta83": [7.74, 7.66, 6.42], "Ta84": [3.79, 2.84, 2.63], "Ta85": [1.61, 10.39, 4.97], "Ta86": [8.26, 5.8, 9.72], "Ta87": [5.14, 0.19, 4.53], "Ta88": [2.67, 7.04, 4.08], "Ta89": [10.46, 1.18, 0.57], "Ta90": [0.7, 1.01, 3.05], "Ta91": [11.39, 1.3, 5.82], "Ta92": [3.27, 2.45, 6.86], "Ta93": [0.82, 4.99, 5.5], "Ta94": [3.26, 6.86, 7.36], "Ta95": [0.15, 5.69, 9.08], "Ta96": [8.71, 1.35, 3.82], "Ta97": [3.45, 10.6, 8.03], "Ta98": [10.39, 9.36, 6.75], "Ta99": [3.81, 2.0, 9.96], "Ta100": [5.1, 10.8, 1.44], "Ta101": [10.8, 8.6, 10.43], "Ta102": [10.94, 7.14, 3.25], "Ta103": [6.14, 4.61, 7.6], "Ta104": [2.13, 10.98, 0.42], "Be105": [5.55, 5.86, 4.2]}}, "gap_in_hse06_ev": 4.88, "gap_in_r2scan_ev": 3.79, "levels": [{"charges": "−1/−2", "above_valence_edge_in_hse06_ev": 2.96, "below_conduction_edge_in_hse06_ev": 1.91, "above_valence_edge_in_r2scan_ev": 2.1, "notes_on_hse06": ["Here a carrier lies mainly on the film's atoms beyond the defect's first neighbours at charge −1, in a trap that the film has anyway or that the defect made."]}, {"charges": "−2/−3", "above_valence_edge_in_hse06_ev": 1.39, "below_conduction_edge_in_hse06_ev": 3.49, "above_valence_edge_in_r2scan_ev": 0.67, "notes_on_hse06": ["Here the spin changes on the atoms beside the Be, and hardly on the Be itself."]}, {"charges": "−1/−3", "above_valence_edge_in_hse06_ev": 2.18, "below_conduction_edge_in_hse06_ev": 2.7, "above_valence_edge_in_r2scan_ev": 1.38, "notes_on_hse06": ["Here a carrier lies mainly on the film's atoms beyond the defect's first neighbours at charge −1, in a trap that the film has anyway or that the defect made."]}], "vertical_levels": [{"from_charge": "−2", "to_charge": "−3", "above_valence_edge_in_hse06_ev": 3.08, "below_conduction_edge_in_hse06_ev": 1.8}], "states_in_hse06": [{"charge": "−1", "unpaired_electrons": 0, "carriers": "some trapped elsewhere in the film", "lowest_of_the_charges_tried_at_fermi_levels": "below 2.18 eV", "formation_energy_in_r2scan_ev": 7.12, "correction_included_in_hse06_ev": 0.47, "bonds_of_the_added_Be": "O at 1.51, O at 1.52, O at 1.54 Å", "new_bonds_between_anions": ["O49–O56 at 1.42 Å"], "trapped_pairs": [{"what": "two holes, in a new bond", "mainly_on": [{"atom": "O49", "from_the_added_atom_angstrom": 6.5, "bonds": "O at 1.42, Ta at 2.08, Ta at 2.20 Å"}, {"atom": "O56", "from_the_added_atom_angstrom": 5.5, "bonds": "O at 1.42, Ta at 1.99 Å"}]}], "other_minima": [{"uncorrected_energy_over_this_in_hse06_ev": 1.73, "unpaired_electrons": 0, "carriers": "on or beside the defect"}], "unpaired_electrons_tried_in_either_method": [0, 2], "starts": {"HSE06": 4, "r²SCAN": 24}, "largest_force_ev_per_angstrom": 0.015, "relaxed_positions_of_atoms_that_moved_over_0.15_angstrom": {"O1": [6.51, 5.65, 3.04], "O2": [3.9, 0.96, 8.02], "O3": [10.72, 1.35, 3.84], "O4": [6.39, 8.33, 7.21], "O6": [-0.1, 5.42, 7.43], "O7": [10.83, 5.93, 4.79], "O8": [5.66, 2.36, 9.72], "O9": [7.84, 6.26, 8.38], "O10": [4.88, 5.93, 8.26], "O11": [0.54, 3.92, 9.79], "O12": [8.61, 4.19, 0.65], "O14": [4.36, 4.22, 3.21], "O15": [9.96, 9.11, 4.39], "O16": [6.47, 3.38, 1.56], "O17": [3.62, 3.0, 0.54], "O18": [0.06, 7.5, 9.94], "O19": [8.47, 8.61, 2.39], "O20": [2.36, 4.08, 6.07], "O21": [2.5, 10.45, 9.34], "O24": [2.24, 10.85, 6.54], "O25": [1.59, 5.66, 3.96], "O26": [4.08, 1.76, 5.24], "O27": [5.31, 10.48, 8.73], "O29": [8.35, 3.35, 3.78], "O30": [6.37, 9.67, 0.8], "O31": [2.7, 3.11, 8.68], "O32": [11.22, 1.04, 9.88], "O33": [4.18, 6.7, 5.71], "O34": [8.31, 7.15, 4.81], "O35": [10.61, 11.74, 1.62], "O37": [3.56, 10.08, 1.3], "O38": [2.01, 2.54, 3.07], "O41": [7.67, 3.15, 7.46], "O43": [-0.11, 3.51, 5.47], "O44": [4.96, 10.97, 6.18], "O47": [9.66, 9.73, 0.59], "O48": [9.33, 7.54, 10.46], "O49": [10.88, 8.16, 2.12], "O50": [4.04, 6.78, 2.98], "O51": [7.93, 0.17, 7.8], "O52": [9.26, 5.85, 2.48], "O53": [7.18, 6.85, 11.24], "O54": [10.69, 9.55, 8.52], "O55": [1.81, 6.71, 6.25], "O56": [-0.02, 7.8, 3.22], "O57": [8.8, 1.79, 1.71], "O58": [0.67, 9.89, 0.33], "O59": [6.9, 5.62, 6.29], "O60": [0.04, 10.8, 3.46], "O61": [10.16, 5.21, 9.61], "O62": [2.3, 8.78, 4.31], "O63": [4.93, 3.52, 7.18], "O64": [4.73, 1.18, 2.59], "O65": [1.11, 0.84, 4.81], "O66": [9.8, 7.56, 6.98], "O67": [11.62, 2.42, 1.5], "O68": [6.75, 0.74, 0.68], "O70": [7.01, 4.37, 9.63], "O72": [2.12, 6.19, 8.81], "O73": [3.06, 11.19, 4.11], "O75": [7.74, 9.4, 9.49], "Ta76": [7.78, 8.63, 11.4], "Ta77": [7.82, 4.57, 2.47], "Ta78": [7.28, 2.52, 0.11], "Ta79": [9.93, 10.07, 2.65], "Ta81": [6.95, 10.01, 7.98], "Ta83": [7.93, 7.33, 6.62], "Ta84": [3.73, 2.75, 2.39], "Ta85": [1.49, 10.41, 4.84], "Ta86": [8.45, 5.74, 10.12], "Ta88": [2.88, 7.0, 4.37], "Ta89": [10.35, 1.53, 0.56], "Ta90": [0.64, 1.18, 2.89], "Ta92": [3.29, 2.66, 6.71], "Ta93": [0.58, 5.25, 5.55], "Ta94": [3.38, 6.86, 7.49], "Ta95": [0.28, 5.72, 9.16], "Ta97": [3.58, 10.67, 7.83], "Ta98": [10.36, 9.4, 6.54], "Ta99": [3.84, 1.99, 9.78], "Ta100": [5.29, 11.09, 1.42], "Ta101": [10.85, 8.78, 10.18], "Ta102": [9.89, 7.17, 3.65], "Ta103": [6.29, 4.72, 7.79], "Ta104": [2.25, 10.96, 0.31], "Be105": [5.0, 5.61, 3.06]}}, {"charge": "−2", "unpaired_electrons": 1, "carriers": "on or beside the defect", "formation_energy_in_r2scan_ev": 9.22, "correction_included_in_hse06_ev": 0.57, "bonds_of_the_added_Be": "O at 1.50, O at 1.51, O at 1.57 Å", "atoms_with_most_spin": [{"atom": "O1", "spin": 0.83, "from_the_added_atom_angstrom": 1.6, "bonds": "Be at 1.57, Ta at 2.01 Å"}], "other_minima": [{"uncorrected_energy_over_this_in_hse06_ev": -0.3, "unpaired_electrons": 1, "carriers": "some trapped elsewhere in the film"}, {"uncorrected_energy_over_this_in_hse06_ev": 0.76, "unpaired_electrons": 1}], "unpaired_electrons_tried_in_either_method": [1], "starts": {"HSE06": 4, "r²SCAN": 14}, "largest_force_ev_per_angstrom": 0.04, "relaxed_positions_of_atoms_that_moved_over_0.15_angstrom": {"O1": [6.35, 5.36, 3.02], "O2": [3.91, 0.81, 8.15], "O4": [6.77, 8.37, 6.26], "O5": [8.5, 11.28, 3.33], "O6": [-0.26, 5.32, 7.53], "O7": [11.07, 6.1, 4.83], "O8": [5.62, 2.54, 10.02], "O9": [7.74, 6.22, 8.0], "O10": [4.81, 5.85, 8.25], "O11": [0.35, 3.77, 9.86], "O12": [8.26, 5.8, 0.97], "O13": [8.69, 10.13, 6.25], "O14": [4.17, 4.03, 2.87], "O15": [9.89, 8.75, 3.83], "O16": [7.27, 3.66, 1.58], "O17": [3.33, 2.91, 0.48], "O18": [0.22, 7.26, 10.38], "O19": [7.92, 8.81, 1.71], "O21": [2.7, 10.17, 9.73], "O22": [5.69, 10.83, 3.19], "O24": [2.15, 10.74, 6.83], "O25": [1.68, 5.31, 4.12], "O27": [5.28, 10.17, 8.07], "O28": [0.07, 9.47, 5.76], "O29": [8.9, 3.46, 3.58], "O30": [5.99, 9.96, 0.26], "O31": [2.59, 3.04, 8.76], "O32": [11.14, 0.7, 9.71], "O33": [3.99, 6.52, 5.71], "O34": [8.2, 6.31, 4.28], "O35": [10.71, 11.2, 1.91], "O36": [6.96, 1.53, 4.1], "O37": [3.46, 10.2, 1.58], "O38": [1.73, 2.49, 3.3], "O40": [1.9, 0.94, 9.91], "O42": [2.13, 0.76, 1.64], "O43": [-0.12, 3.42, 5.55], "O44": [5.92, 11.24, 5.85], "O47": [9.05, 10.6, 0.36], "O48": [9.17, 7.97, 10.2], "O49": [10.67, 8.4, 1.51], "O50": [3.97, 6.67, 2.99], "O52": [10.15, 5.73, 2.47], "O53": [6.75, 7.45, 10.2], "O54": [10.92, 9.13, 8.57], "O55": [1.64, 6.72, 6.29], "O56": [0.98, 7.59, 3.23], "O59": [6.58, 5.28, 6.13], "O60": [0.95, 10.71, 3.25], "O61": [10.0, 5.46, 9.62], "O64": [4.63, 1.2, 2.6], "O65": [1.02, 0.62, 4.95], "O66": [9.47, 7.69, 6.53], "O67": [11.54, 1.7, 1.31], "O68": [6.68, 0.85, 0.87], "O69": [10.78, 11.36, 6.81], "O70": [7.2, 4.46, 9.69], "O71": [3.34, 8.47, 7.8], "O72": [1.96, 6.03, 8.83], "O73": [3.37, 11.25, 4.57], "O75": [7.71, 9.7, 8.81], "Ta76": [7.44, 9.11, 10.6], "Ta77": [8.33, 5.06, 2.76], "Ta78": [7.4, 2.45, 0.23], "Ta79": [9.31, 9.85, 2.39], "Ta81": [7.0, 10.23, 7.11], "Ta82": [0.68, 2.1, 8.99], "Ta83": [7.82, 6.88, 6.13], "Ta84": [3.31, 2.53, 2.31], "Ta86": [8.24, 6.1, 9.98], "Ta87": [5.26, 0.44, 4.43], "Ta88": [2.72, 6.92, 4.31], "Ta89": [10.22, 0.72, 0.44], "Ta90": [0.63, 0.87, 2.97], "Ta92": [3.25, 2.6, 6.81], "Ta93": [0.59, 5.16, 5.66], "Ta94": [3.23, 6.69, 7.48], "Ta95": [0.15, 5.55, 9.27], "Ta96": [8.74, 1.52, 3.68], "Ta99": [3.85, 1.99, 9.78], "Ta100": [5.18, 11.17, 1.45], "Ta101": [11.01, 8.51, 10.43], "Ta103": [6.25, 4.66, 7.84], "Be105": [4.79, 5.4, 2.95]}}, {"charge": "−3", "unpaired_electrons": 0, "lowest_of_the_charges_tried_at_fermi_levels": "above 2.18 eV", "formation_energy_in_r2scan_ev": 9.89, "correction_included_in_hse06_ev": 1.04, "bonds_of_the_added_Be": "O at 1.50, O at 1.54, O at 1.54 Å", "unpaired_electrons_tried_in_either_method": [0], "starts": {"HSE06": 2, "r²SCAN": 11}, "largest_force_ev_per_angstrom": 0.01, "relaxed_positions_of_atoms_that_moved_over_0.15_angstrom": {"O1": [6.35, 5.53, 3.03], "O2": [3.92, 0.82, 8.14], "O4": [6.79, 8.39, 6.26], "O5": [8.49, 11.29, 3.31], "O6": [-0.25, 5.31, 7.56], "O7": [11.06, 6.06, 4.87], "O8": [5.62, 2.51, 9.97], "O9": [7.78, 6.19, 8.0], "O10": [4.82, 5.85, 8.21], "O11": [0.38, 3.76, 9.87], "O12": [8.21, 5.79, 0.96], "O13": [8.7, 10.16, 6.27], "O14": [4.18, 4.03, 2.92], "O15": [9.85, 8.77, 3.84], "O16": [7.24, 3.61, 1.52], "O17": [3.36, 2.91, 0.51], "O18": [0.23, 7.25, 10.41], "O19": [7.92, 8.81, 1.7], "O21": [2.68, 10.18, 9.7], "O22": [5.69, 10.8, 3.18], "O24": [2.2, 10.74, 6.8], "O25": [1.66, 5.26, 4.14], "O27": [5.31, 10.17, 8.13], "O28": [0.07, 9.49, 5.8], "O29": [8.74, 3.48, 3.59], "O30": [5.99, 9.93, 0.25], "O32": [11.15, 0.7, 9.71], "O33": [3.95, 6.52, 5.66], "O34": [8.37, 6.36, 4.38], "O35": [10.71, 11.21, 1.91], "O36": [6.95, 1.47, 4.13], "O37": [3.47, 10.17, 1.56], "O38": [1.74, 2.47, 3.31], "O40": [1.91, 0.94, 9.92], "O42": [2.14, 0.75, 1.65], "O43": [-0.12, 3.41, 5.57], "O44": [5.85, 11.18, 5.86], "O47": [9.05, 10.61, 0.34], "O48": [9.18, 7.95, 10.21], "O49": [10.66, 8.42, 1.52], "O50": [3.88, 6.62, 2.91], "O52": [10.05, 5.77, 2.46], "O53": [6.76, 7.45, 10.16], "O54": [10.93, 9.17, 8.62], "O55": [1.62, 6.72, 6.3], "O56": [0.91, 7.52, 3.23], "O59": [6.6, 5.32, 6.11], "O60": [0.92, 10.7, 3.25], "O61": [10.02, 5.44, 9.65], "O64": [4.65, 1.19, 2.59], "O65": [1.0, 0.61, 4.95], "O66": [9.51, 7.73, 6.62], "O67": [11.56, 1.7, 1.3], "O68": [6.69, 0.81, 0.84], "O69": [10.79, 11.39, 6.85], "O70": [7.2, 4.44, 9.67], "O71": [3.37, 8.47, 7.77], "O72": [1.97, 6.04, 8.82], "O73": [3.34, 11.23, 4.51], "O75": [7.74, 9.71, 8.81], "Ta76": [7.45, 9.1, 10.59], "Ta77": [8.1, 5.11, 2.77], "Ta78": [7.4, 2.43, 0.19], "Ta79": [9.3, 9.86, 2.4], "Ta81": [7.0, 10.22, 7.11], "Ta82": [0.68, 2.09, 8.99], "Ta83": [7.87, 6.9, 6.12], "Ta84": [3.34, 2.54, 2.35], "Ta86": [8.25, 6.08, 9.98], "Ta87": [5.25, 0.4, 4.43], "Ta88": [2.67, 6.89, 4.24], "Ta89": [10.23, 0.72, 0.43], "Ta90": [0.63, 0.87, 2.96], "Ta93": [0.59, 5.15, 5.69], "Ta94": [3.23, 6.69, 7.44], "Ta95": [0.17, 5.55, 9.29], "Ta96": [8.73, 1.57, 3.68], "Ta97": [3.48, 10.48, 8.1], "Ta99": [3.84, 1.98, 9.8], "Ta100": [5.19, 11.15, 1.44], "Ta101": [11.01, 8.5, 10.48], "Ta103": [6.27, 4.67, 7.81], "Be105": [4.85, 5.42, 2.94]}}]}